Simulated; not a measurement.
{"formula": "Ca3SnSi2O9", "space_group": "P2_1/c", "property": "band gap under pressure", "method": {"name": "r²SCAN, from cells of slightly less and more volume with the shape and atoms relaxed, at 0 K", "program": "dft", "known_error": "In our tests of r²SCAN on nine mostly stiff crystals without moments, the gap's dE/d ln V was on average 1.0 eV from the measured one and its dE/dP 7 meV per GPa, though a soft crystal's error per GPa can be many times that."}, "notes": ["The slopes leave out spin–orbit coupling, which can change them.", "The remaining notes are on the crystal's structure and ground state.", "The gap in r²SCAN is typically 20 to 30% too narrow, by our tests."], "values": {"gap_slope_with_pressure_meV_per_GPa": 59.6, "gap_slope_with_log_volume_eV": -7.06, "least_direct_gap_slope_with_log_volume_eV": -7.25, "hydrostatic_bulk_modulus_GPa": 119}, "structure": {"cell": {"a": 7.339, "b": 10.062, "c": 10.42, "beta": 91.22}, "sites": [["Ca", "4e", 0.1187, 0.1645, 0.0831], ["Ca", "4e", 0.3636, 0.08, 0.3899], ["Ca", "4e", 0.3722, 0.6944, 0.4035], ["Sn", "4e", 0.1193, 0.5591, 0.1174], ["Si", "4e", 0.1678, 0.6247, 0.685], ["Si", "4e", 0.4004, 0.137, 0.8043], ["O", "4e", 0.0846, 0.0025, 0.2596], ["O", "4e", 0.0899, 0.1168, 0.5093], ["O", "4e", 0.103, 0.7312, 0.2379], ["O", "4e", 0.1458, 0.6058, 0.5333], ["O", "4e", 0.3025, 0.5006, 0.2618], ["O", "4e", 0.3393, 0.6097, 0.0173], ["O", "4e", 0.3539, 0.2322, 0.2199], ["O", "4e", 0.3803, 0.169, 0.9542], ["O", "4e", 0.3836, 0.6078, 0.7316]], "relaxed_in": "r²SCAN", "starting_structure": "a calculated one from the Materials Project"}, "ground_state": {"method": "r²SCAN", "program": "dft", "energy_above_hull_meV_per_atom": 0, "band_gap_eV": 4.39, "band_gap_with_spin_orbit_eV": 4.39, "magnetic_order": "none"}, "notes_on_the_results": {"notes": ["With 2% less and more volume (steps of 0.02 in ln V), and the shape and atoms relaxed, the pressure changes by +2.49 and −2.26 GPa, which is a bulk modulus of 119 GPa. Each 1% of volume changes a by 0.29%, b by 0.35% and c by 0.35%, and the angles too.", "The r²SCAN gap changes by +142 meV when squeezed and by −140 meV when stretched, so dE/d ln V is −7.06 eV and dE/dP is 59.6 meV per GPa.", "The least direct gap changes by +146 meV when squeezed and by −144 meV when stretched, so its dE/d ln V is −7.25 eV and its dE/dP is 61.2 meV per GPa."]}, "run_times": {"this_property": ["r²SCAN relaxation in a fixed cell, 9 runs (60 atoms, 54 k-points): from 31 s (3 steps) to 2.4 min (5 steps) on 16 vCPUs, summing to 11 min.", "r²SCAN single point with band energies, 3 runs (60 atoms, bands at 23 k-points): from 24 s (16 k-points) to 28 s (12 k-points) on 16 vCPUs (Intel Xeon), summing to 78 s.", "Together these used 3.2 vCPU-hours."]}}